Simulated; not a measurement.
{"formula": "Ba2In2Se5", "space_group": "Pbca", "property": "relaxed structure and ground state", "method": {"name": "LAK", "program": "VASP 6.6.1", "in_general": "The crystal is relaxed with density functional theory in VASP, a plane-wave PAW code, using LAK, a meta-GGA functional, with spin. DFT starts from a learned potential's guess (PET-MAD or PET-OMat) where that lies near the starting structure, and from the starting structure too where the guess goes far. A few collinear magnetic orders are tried wherever a moment survives, and the relaxation keeps the starting symmetry unless such an order lowers it. All this is at 0 K, for perfectly ordered crystals, without zero-point energy, spin–orbit coupling, a Hubbard U or long-range dispersion forces. VASP gives the energies, forces and stresses, and our own optimiser moves the atoms and the cell, with the stress corrected for the finite cutoff."}, "values": {"volume_Å3_per_atom": 33.02, "density_g_per_cm3": 5.02, "formation_energy_eV_per_atom": -1.512, "band_gap_eV": 2.13, "least_direct_gap_eV": 2.13, "magnetic_order": "none"}, "structure": {"cell": {"a": 12.553, "b": 13.989, "c": 13.541}, "sites": [["Ba", "8c", 0.0021, 0.1956, 0.0261], ["Ba", "8c", 0.2504, 0.6912, 0.7476], ["In", "8c", 0.0581, 0.5492, 0.2015], ["In", "8c", 0.2265, 0.0285, 0.467], ["Se", "8c", 0.0036, 0.7248, 0.2215], ["Se", "8c", 0.0704, 0.5706, 0.8894], ["Se", "8c", 0.0914, 0.0252, 0.8806], ["Se", "8c", 0.2403, 0.0396, 0.1459], ["Se", "8c", 0.2397, 0.2116, 0.4896]], "relaxed_in": "LAK", "starting_structure": "a measured one from the Crystallography Open Database", "before_relaxation": {"space_group": "Pbca", "cell": {"a": 12.225, "b": 13.657, "c": 13.182}, "sites": [["Ba", "8c", 0.0049, 0.1926, 0.0299], ["Ba", "8c", 0.2496, 0.6904, 0.744], ["In", "8c", 0.0602, 0.5511, 0.1957], ["In", "8c", 0.2281, 0.0267, 0.4651], ["Se", "8c", 0.0022, 0.7264, 0.2174], ["Se", "8c", 0.0675, 0.5734, 0.8928], ["Se", "8c", 0.0906, 0.0261, 0.876], ["Se", "8c", 0.2334, 0.0431, 0.1449], ["Se", "8c", 0.2403, 0.2113, 0.4874]]}}, "measured": ["Measured at an unlisted temperature: a = 12.225 Å, b = 13.657 Å and c = 13.182 Å (Eisenmann and Hofmann, Zeitschrift für anorganische und allgemeine Chemie 580, 151, 1990; COD 1539701). The relaxed volume is 8.0% larger. In the measured cell, the relaxed fractional coordinates put every atom within 0.10 Å of its measured place."], "notes_on_the_results": {"notes": ["Relaxed Ba₂In₂Se₅: space group Pbca, 72 atoms in the primitive cell, 33.02 Å³ per atom, 5.02 g/cm³", "Neighbours: Ba1 has 8 Se (7 at 3.29 to 3.58 and 1 at 4.04 Å). Ba2 has 8 Se (7 at 3.33 to 3.55 and 1 at 4.01 Å) [1 more Se at 4.74 Å]. In1 and In2 have 4 Se at 2.56 to 2.68 Å [InSe₄ tetrahedron, angles 95 to 128°]. Se1 and Se5 have 1 In at 2.56 to 2.58 Å and 4 Ba at 3.29 to 3.55 Å. Se2 has 2 In at 2.62 and 2.63 Å (108° apart) and 2 Ba at 3.41 and 3.58 Å. Se3 has 2 In at 2.67 and 2.68 Å (115° apart) and 3 Ba (1 at 3.29, 1 at 3.54 and 1 at 3.55 Å). Se4 has 2 In at 2.64 Å (97° apart) and 3 Ba (1 at 3.51, 1 at 4.01 and 1 at 4.04 Å). The shortest In–In distance is 3.97 Å.", "Formation energy: −1.512 eV per atom, from bcc Ba (space group Im-3m), tetragonal In (space group I4/mmm) and trigonal Se (space group P3_121).", "Magnetism: no moments survive from a start with parallel spins.", "Band gap (LAK): 2.13 eV, direct, at Γ."]}, "run_times": {"this_calculation": ["The learned potential PET-MAD, first guess at the structure, which DFT may not use (72 atoms): 16 s on 4 vCPUs (Intel Xeon).", "VASP, LAK single point, 2 runs (72 atoms): 30 min (2 k-points, spin-polarised, light settings) and 4.1 h (3×3×3 k-mesh) on 16 vCPUs (AMD EPYC).", "The learned potential PET-OMat, finite-difference Hessian to precondition DFT's relaxation (72 atoms): 18 s on 4 vCPUs (AMD EPYC).", "VASP, LAK relaxation (72 atoms, 2 k-points, 8 steps): 1.9 h on 16 vCPUs (AMD EPYC).", "VASP, LAK single point with band energies, unfinished (72 atoms, 4 k-points): 6.0 h on 16 vCPUs (AMD EPYC).", "VASP, LAK single point with band energies (72 atoms, 3×3×3 k-mesh, bands at 55 k-points): 3.7 h on 32 vCPUs (Intel Xeon).", "Together these used 319 vCPU-hours."]}}